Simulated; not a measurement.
{"formula": "Sr3ScP3", "space_group": "P2_1/c", "property": "point defect", "of": {"defect": "interstitial Sc"}, "method": {"name": "HSE06 supercell at one k-point, with the atoms held where r²SCAN+rVV10 left them after a search in PBEsol, and corrected for its size, with a higher spin's energy counted from its closed shell's by a second code", "program": "VASP 6.6.1, with our DFT code for the band gap and the permittivities, our DFT code for the energy of a higher spin against its closed shell, and pydefect 0.10.1 for the correction", "known_error": "This sort of defect wasn't checked systematically, but donors' levels deeper than 0.1 eV were 0.3 eV from measured ones on average, and anion vacancies' 0.5 eV. None of those checks against measurement had a state whose energy was counted from its closed shell's by a second code, as one is here."}, "notes": ["Charges from +3 to +1 were calculated, in a supercell of 56 atoms whose images lie 11.6 Å apart. There, at one mean-value k-point, away from Γ, VASP relaxed seven defect structures with PBEsol, and then, with r²SCAN+rVV10, the best at each charge that the defect held. A relaxation stops, often at its first step in the second functional, once it is predicted to gain under 4 meV more in the first or 8 meV in the second, and that gain is counted. One that runs out of steps may have up to 50 meV left. The size correction (after Kumagai and Oba) uses a static permittivity of 13.9 to 14.9 by axis.", "Where Sc has a partly filled d or f shell, its levels are less sure, since its structures and spins come from semilocal functionals, and a hybrid too can misplace such a shell.", "The remaining notes are on the crystal's structure and ground state.", "The gap in r²SCAN+rVV10 is typically 20 to 30% too narrow, by our tests."], "caution": "The crystal's structure or ground state is in some doubt; see the notes after the results.", "structure": {"cell": {"a": 8.717, "b": 7.664, "c": 12.157, "beta": 96.72}, "sites": [["Sr", "4e", 0.0901, 0.1666, 0.1269], ["Sr", "4e", 0.3125, 0.7356, 0.79], ["Sr", "4e", 0.4008, 0.2336, 0.9201], ["Sc", "4e", 0.1716, 0.5882, 0.0486], ["P", "4e", 0.0842, 0.0584, 0.3644], ["P", "4e", 0.2584, 0.6068, 0.5131], ["P", "4e", 0.3805, 0.0766, 0.6636]], "relaxed_in": "r²SCAN+rVV10", "starting_structure": "a calculated one from the Alexandria database"}, "values": {"host_band_gap_eV": 2.35, "stable_charges": [3, 2, 1, 0], "further_charges_may_be_stable": true, "transition_levels": [{"charges": "+3/+2", "above_valence_band_eV": 1.34, "below_conduction_band_eV": 1.01}, {"charges": "+2/+1", "above_valence_band_eV": 1.84, "below_conduction_band_eV": 0.51}, {"charges": "+1/0", "above_valence_band_eV": null, "below_conduction_band_eV": null}]}, "ground_state": {"method": "r²SCAN+rVV10", "program": "our DFT code", "energy_above_hull_meV_per_atom": 33, "magnetic_order": "none"}, "notes_on_the_results": {"notes": ["VASP then ran HSE06 on three of the defect's structures and on the perfect cell, with the atoms held. Those are the states that were stable in r²SCAN or might become so, with any other spin that lay lowest in PBEsol but that neither of the two could hold, and the hybrid hasn't tested any other charge. The valence-band top is the perfect cell's highest level, moved by r²SCAN's step from its k-point to the true top, and the gap of 2.3 eV is HSE06's by our DFT code.", "As the Fermi level rises through the gap, the defect's charge goes from +3 to +2, then +1, then 0. (+3/+2) lies 1.34 eV above the valence-band top and 1.01 eV below the conduction-band bottom. (+2/+1) lies 1.84 eV above the valence-band top and 0.51 eV below the conduction-band bottom. (+1/0) isn't settled: at a charge of 0, a further electron may well be held like the one before it, but this method can't show by how much. It isn't known whether the defect can turn negative.", "Counting from the valence-band top, the study from r²SCAN+rVV10's energies, in the same gap, has (+3/+2) at 1.27 eV; (+2/+1) at 1.75 eV; (+1/0) not settled.", "At a charge of +3, it has 4 P at 2.56 to 2.63 Å. At a charge of +2, with one unpaired electron and 77% of the atoms' spin on three Sc, it has 4 P at 2.57 to 2.64 Å. At a charge of +1, with two unpaired electrons and 65% of the atoms' spin on five Sc, it has 4 P at 2.59 to 2.66 Å.", "Where a closed shell's last filled and first empty orbitals lay close in energy and were at least partly localised, our DFT code relaxed it in r²SCAN+rVV10 both without spin and as a triplet. For the charge of +1, where they lay 0.22 eV apart, the triplet was then relaxed in VASP too, and there it lies 0.06 eV lower than the closed shell, and so takes its place. So the spin at +1 is unsure in r²SCAN+rVV10. Our DFT code then ran HSE06 on both spins, each held at its own structure in r²SCAN+rVV10. The higher spin's energy is VASP's for the closed shell plus our DFT code's difference, and its atoms' spins are our DFT code's, by Hirshfeld's partition. In HSE06 the triplet at +1 is 0.08 eV lower than the closed shell, and takes its place. That is too near for HSE06 to settle the spin. No state with opposed spins and no net moment was sought.", "Each charge's spin was chosen at a k-point that splits degenerate levels, and in PBEsol unless another came close there or a triplet was run as above, so a higher one may be the true one. Only its likeliest places were calculated, so a lower one may have been missed. Only the nearest neighbours are listed, so longer bonds may be left out.", "The remaining notes are on the crystal's structure and ground state.", "The crystal lies 33 meV per atom above another structure of this formula, one built by analogy with a form of Sr₃InP₃, in space group Pnma."]}, "run_times": {"this_property": ["Our DFT code, r²SCAN single point (28 atoms, 18 k-points): 25 s on 4 vCPUs (Intel Xeon).", "Our DFT code, r²SCAN single point (28 atoms, 48 k-points): 15 s on 16 vCPUs (AMD EPYC).", "Our DFT code, r²SCAN single point with band energies, 4 runs (28 atoms): from 14 s (18 k-points, bands at 24 k-points) to 28 s (18 k-points, bands at 58 k-points) on 16 vCPUs, summing to 77 s.", "Our DFT code, HSE06 single point with band energies (28 atoms, 12 k-points, bands at 3 k-points): 4.4 min on 32 vCPUs (Intel Xeon).", "Our DFT code, r²SCAN DFPT Γ-point phonons, permittivity and Born charges with their ground state (28 atoms, 18 k-points, further k-points of its own for the field's response): 5.0 min on 16 vCPUs (Intel Xeon).", "pydefect, finite-size charge corrections, 16 runs: 1 to 3 s each on 4 vCPUs, summing to 39 s.", "Our DFT code, r²SCAN+rVV10 relaxation of a supercell's atoms, to compare its spins, 2 runs (57 atoms, 1 k-point, 3 steps): 52 s and 2.7 min (spin-polarised) on 4 vCPUs (Intel Xeon).", "Our DFT code, HSE06 single point of a supercell, to compare its spins, 2 runs (57 atoms, 1 k-point): 2.2 min and 6.0 min (spin-polarised) on 4 vCPUs (Intel Xeon).", "Its runs, timed or not, include those on the perfect crystal, and the semilocal search for the defect's structures."]}}